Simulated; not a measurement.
{"formula": "CoFeRh4S8", "space_group": "F-43m", "property": "a calculation that gave no result", "of": {"calculation": "a calculation of field gradients", "settings": {"element": "S", "spin_orbit": false}}, "method": {"name": "a calculation of field gradients, for the crystal as relaxed in r²SCAN", "program": "dft"}, "notes": ["The remaining notes are on the crystal's structure and ground state.", "r²SCAN's large moments can open a gap in a chalcogenide or pnictide of Fe, Co or Ni that is really a metal, as FeSe is, though a real gap may also be over twice as wide.", "r²SCAN can choose the wrong magnetic order, or give one to a crystal that really has none."], "caution": "The crystal's structure or ground state is in some doubt; see the notes after the results.", "structure": {"cell": {"a": 9.857}, "sites": [["Co", "4a", 0, 0, 0], ["Fe", "4c", 0.25, 0.25, 0.25], ["Rh", "16e", 0.625, 0.625, 0.625], ["S", "16e", 0.385, 0.385, 0.385], ["S", "16e", 0.8658, 0.8658, 0.8658]], "relaxed_in": "r²SCAN", "starting_structure": "a calculated one from the Alexandria database"}, "ground_state": {"method": "r²SCAN", "program": "dft", "energy_above_hull_meV_per_atom": 0, "magnetic_order": "ferrimagnetic"}, "notes_on_the_results": {"notes": ["The electrons settled in another state when they were calculated again.", "The remaining notes are on the crystal's structure and ground state.", "A distortion to a lower symmetry strains the crystal by up to 0.2% and shifts atoms by up to 0.01 Å, which is averaged out in the structure that is given."]}, "run_times": {"this_calculation": ["r²SCAN single point with electric field gradients, 2 runs (14 atoms, 192 k-points, spin-polarised): 1.7 to 1.9 min each on 4 vCPUs (AMD EPYC)."]}}